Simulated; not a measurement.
{"formula": "GdNiAl2", "space_group": "Cmcm", "property": "electric field gradients and quadrupole couplings", "method": {"name": "r²SCAN", "program": "our DFT code", "known_error": "In our tests on 74 crystals, none a known magnet or with a U, 83 quadrupole couplings lay typically 10% from the measured ones, but small ones can be far off, and in four salts with nearly degenerate d orbitals Fe's Mössbauer splittings were mostly 1.6 to 3 times too large."}, "notes": ["The gradients are for atoms at rest. Vzz is the tensor's principal value of largest size. A coupling is the size of eQVzz/h, for the isotope's tabulated quadrupole moment Q (Stone, IAEA, INDC(NDS)-0833, 2021).", "Spin–orbit coupling is left out, which can move the gradients at and beside Gd. In our tests it moved some heavy elements' by next to nothing, and Bi's in Bi₂Se₃ by over half.", "The gradient at Ni is less sure than the known error says. In our repeats of gradients over 0.3 × 10²¹ V/m² that passed our other checks, our DFT code's and VASP's sizes differed by over a quarter at 17 of 48 sites of Ni and 12 of 44 of Ir, against 4% of all others.", "The gradient at Gd is less sure than the known error says: in our tests on three metals, Gd's was 0.4 to 1.6 times the measured one.", "The gradients are those of the magnetic state, whose order, uneven filling of the orbitals or slight distortion can give a site a gradient or an asymmetry that the structure's symmetry forbids. Where it makes a site's atoms differ, the largest is given. An NQR line leaves out the hyperfine field of that order, which would split it.", "The remaining notes are on the crystal's structure and ground state.", "r²SCAN can choose the wrong magnetic order in a metal."], "caution": "Some of these results are doubtful; see the notes after them.", "values": {"sites": {"Gd": {"Vzz_1e21_V_per_m2": -14.6, "asymmetry": 0.95, "isotope": "155Gd", "quadrupole_coupling_size_MHz": 450, "highest_NQR_line_MHz": 256}, "Ni": {"Vzz_1e21_V_per_m2": 2.42, "asymmetry": 0.97, "isotope": "61Ni", "quadrupole_coupling_size_MHz": 9.47, "highest_NQR_line_MHz": 5.43}, "Al": {"Vzz_1e21_V_per_m2": 2.15, "asymmetry": 0.16, "Vzz_axis": "along b", "isotope": "27Al", "quadrupole_coupling_size_MHz": 7.64, "highest_NQR_line_MHz": 2.28}}}, "structure": {"cell": {"a": 4.054, "b": 10.357, "c": 6.866}, "sites": [["Gd", "4c", 0, 0.0569, 0.25], ["Ni", "4c", 0, 0.7834, 0.25], ["Al", "8f", 0, 0.3362, 0.056]], "relaxed_in": "r²SCAN", "starting_structure": "a calculated one from the Materials Project"}, "ground_state": {"method": "r²SCAN", "program": "our DFT code", "energy_above_hull_meV_per_atom": 0, "magnetic_order": "ferromagnetic"}, "notes_on_the_results": {"notes": ["By Löwdin's projections, Al's p orbital along the axis of Vzz holds 0.75 electrons, and the two across it 0.82 each on average. These counts move charge from anions to cations, so they compare only between sites with like neighbours, and to about 0.03 electron. In our tests an imbalance of under 0.2 electron followed the gradient poorly.", "At Gd and Ni, a coarser mesh of k-points may change the gradient by up to a quarter, or by 0.04 × 10²¹ V/m² where it is small.", "Where the asymmetry is near 1, Vzz's sign and axis say little."]}, "run_times": {"this_property": ["Our DFT code, r²SCAN single point with electric field gradients, 2 runs (8 atoms, spin-polarised): 42 s (1,344 k-points) and 84 s (2,880 k-points) on 16 vCPUs (AMD EPYC).", "Our DFT code, r²SCAN single point (8 atoms, 640 k-points, spin-polarised): 52 s on 16 vCPUs (AMD EPYC).", "Together these used 47 vCPU-minutes."]}}